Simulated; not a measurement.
{"formula": "SrCaS2", "space_group": "R-3m", "property": "dielectric response", "method": {"name": "r²SCAN perturbation theory for the field, and r²SCAN+rVV10 finite displacements for the vibrations, at 0 K", "program": "dft", "known_error": "In our tests against measurements, in r²SCAN, electronic permittivities of main-group and closed-shell compounds were typically 4% too high (65 crystals), and static ones under 20 were 4% off (85, mostly measured at room temperature)."}, "notes": ["The indices and the reflectance, at normal incidence, hold well below the gap and above the vibrations, and the polarisability is by Clausius and Mossotti's relation. A single permittivity is a mean over directions, and the single index and the reflectance follow from the mean electronic permittivity. The principal indices are listed lowest first, and the birefringence is their spread.", "Tensors have x along a and y in the plane of a and b, and a Born tensor is that of the atom at its site's listed position, with a row for each direction of the field.", "The listed frequencies are harmonic, at Γ and transverse, with each degenerate set given once. Stability away from Γ wasn't calculated.", "The remaining notes are on the crystal's structure and ground state.", "The gap in r²SCAN+rVV10 is typically 20 to 30% too narrow, by our tests."], "structure": {"cell": {"a": 4.133, "c": 20.271}, "sites": [["Sr", "3a", 0, 0, 0], ["Ca", "3b", 0, 0, 0.5], ["S", "6c", 0, 0, 0.2455]], "relaxed_in": "r²SCAN+rVV10", "starting_structure": "a calculated one from the Alexandria database"}, "values": {"static_permittivity": 10.4, "electronic_permittivity": 4.46, "ionic_permittivity": 5.96, "refractive_index": 2.11, "principal_refractive_indices": [2.112, 2.112, 2.113], "birefringence": 0.001, "reflectance_below_the_gap": 0.128, "electronic_polarisability_Å3_per_formula_unit": 12.8, "static_permittivity_tensor": [[10.4, 0, 0], [0, 10.4, 0], [0, 0, 10.4]], "electronic_permittivity_tensor": [[4.46, 0, 0], [0, 4.46, 0], [0, 0, 4.46]], "born_charges_e": [{"site": "Sr", "mean": 2.37, "tensor": [[2.33, 0, 0], [0, 2.33, 0], [0, 0, 2.47]]}, {"site": "Ca", "mean": 2.32, "tensor": [[2.36, 0, 0], [0, 2.36, 0], [0, 0, 2.22]]}, {"site": "S", "mean": -2.34}], "infrared_active_frequencies_cm-1": [134, 196, 213, 248], "permittivity_that_each_adds": [0.11, 1.46, 3.88, 0.51], "other_optical_frequencies_cm-1": [198, 263], "highest_polar_longitudinal_frequency_cm-1": 329}, "ground_state": {"method": "r²SCAN+rVV10", "program": "dft", "energy_above_hull_meV_per_atom": 13, "magnetic_order": "none"}, "notes_on_the_results": {"notes": ["Of the 5.96 that the ions add to the mean permittivity, 3.88 comes from the vibration at 213 cm⁻¹ (kinetic energy 59% S and 34% Ca), 1.46 from that at 196 cm⁻¹ (54% S and 45% Sr) and 0.51 from that at 248 cm⁻¹ (79% Ca and 12% S). The lowest vibration that adds 0.1 or more is at 134 cm⁻¹ (47% Sr and 46% Ca), and adds 0.11. The polar vibrations' mean frequency, weighted by what each adds and taken over inverse squares, is 208 cm⁻¹.", "The lowest optical vibration's kinetic energy is 47% Sr and 46% Ca, and the highest one's 100% S.", "The structure's symmetry forbids piezoelectricity."]}, "run_times": {"this_property": ["r²SCAN+rVV10 finite-difference Γ-point phonons with their ground state (4 atoms, 108 k-points): 17 s on 4 vCPUs (AMD EPYC).", "r²SCAN DFPT permittivity and Born charges with their ground state (4 atoms, 108 k-points, further k-points of its own for the field's response): 12 s on 4 vCPUs (AMD EPYC).", "Together these used 1.9 vCPU-minutes."]}}